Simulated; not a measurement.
{"formula": "Cs3BiF6", "space_group": "P2_1/c", "property": "effective masses", "method": {"name": "r²SCAN without spin–orbit coupling or phonons, as the bare bands' conductivity masses, averaged over each edge's carriers at 300 K", "program": "The DFT code and BoltzTraP2 26.3.1"}, "notes": ["A carrier's mass is the harmonic mean over directions.", "The distance to the next band is the least at one k-point, among the states within 0.1 eV of the edge.", "Spin–orbit coupling on its heavy atoms can change the masses markedly.", "Coordinates of k are in the reciprocal axes of the conventional cell.", "The remaining notes are on the crystal's structure and ground state.", "Without spin–orbit coupling, the gap in r²SCAN of a compound of Pb, Bi or Po can be far wider than the real one, as it is in PbTe and Bi₂Te₃.", "With spin–orbit coupling a gap in r²SCAN is usually too narrow, so it needn't be nearer the real one than the gap without."], "caution": "Some of these results are doubtful; see the notes after them.", "structure": {"cell": {"a": 6.961, "b": 7.217, "c": 12.049, "beta": 125.02}, "sites": [["Cs", "2a", 0, 0, 0], ["Cs", "4e", 0.2322, 0.0459, 0.7477], ["Bi", "2d", 0.5, 0, 0.5], ["F", "4e", 0.1938, 0.1771, 0.4554], ["F", "4e", 0.2631, 0.7464, 0.4331], ["F", "4e", 0.3884, 0.0522, 0.2847]], "relaxed_in": "r²SCAN", "starting_structure": "a calculated one from the Open Quantum Materials Database"}, "values": {"electron_mass_mₑ": 2.2, "electron_masses_by_direction_mₑ": {"along b": 1.4, "at 15° from a": 3.0, "at 15° from the normal to the ab plane": 3.4}, "electron_density_of_states_mass_mₑ": 5.3, "effective_density_of_conduction_states_at_300_K_per_cm3": 3.1e+20, "conduction_bottom_at": "near k = (0.17, 0.28, −0.17)", "distance_to_the_next_conduction_band_eV": 0.0, "hole_mass_mₑ": 4.1, "hole_masses_by_direction_mₑ": {"along b": 3.6, "at 2° from a": 4.0, "at 2° from the normal to the ab plane": 5.0}, "hole_density_of_states_mass_mₑ": 7.2, "effective_density_of_valence_states_at_300_K_per_cm3": 4.8e+20, "valence_top_at": "zone-boundary point k = (0.5, 0, 0)", "distance_to_the_next_valence_band_eV": 0.0}, "ground_state": {"method": "r²SCAN", "program": "dft", "energy_above_hull_meV_per_atom": 7, "magnetic_order": "none"}, "notes_on_the_results": {"notes": ["The remaining notes are on the crystal's structure and ground state.", "The crystal lies 7 meV per atom above another structure of this formula, one built by analogy with a form of Cs₃BiCl₆, in space group C2/c."], "on_the_method": {"known_error": "We have no test on bands as narrow as its holes', whose masses depend strongly on the functional, and whose real carriers often hop as small polarons."}}, "run_times": {"this_property": ["r²SCAN single point with band energies, 6 runs (20 atoms, 24 k-points): from 13 s (bands at 33 k-points) to 54 s (bands at 320 k-points) on 16 vCPUs, summing to 3.4 min.", "r²SCAN single point with band energies (20 atoms, 24 k-points, bands at 1 k-point): 12 s on 4 vCPUs (Intel Xeon).", "BoltzTraP2, band interpolation and Boltzmann transport (20 atoms, 6 bands, 685 irreducible k-points): 15 s on 4 vCPUs (AMD EPYC).", "Together these used 56 vCPU-minutes."]}}